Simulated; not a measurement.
{"formula": "NbV2W3Mo6", "space_group": "Cmmm", "property": "orbital make-up of the electronic states", "method": {"name": "r²SCAN, with Löwdin's projections of the states", "program": "our DFT code", "known_error": "In our tests on 61 crystals, our DFT code and VASP agreed within 0.05 eV on a centre and 1 point on a share nine times in ten, but another choice of orbitals often changes a share by 10 to 60% of itself, and typically moves a centre by 0.1 eV, or by 0.3 for an early metal's d and 0.7 for a metal's p."}, "notes": ["Our DFT code projects the states on free atoms' orbitals, made orthogonal by Löwdin's method, and our own script averages over energy, so counts and shares are approximate.", "A shell's centre is the mean energy of the middle 80% of its filled states, over all its element's atoms, and its marks are the means around their 10% and 90% points. Its count includes its share of the bonds, so a formally empty shell has one too.", "Energies are from the Fermi level, and states are counted down to −17 eV. A shell may have gaps between its marks, so its centre is a mean and needn't be a level. Weight in a distant band can pull a mark far out, and the centre too.", "Densities of states are of both spins, and are converged to about 5%, except beside narrow peaks and in dips. Those at the Fermi level are averaged over about 0.1 eV, so beside a steep edge they take in its tail.", "The rest of the states lies in shells that aren't named, such as most elements' outer s, or in no orbital, as between the atoms. Most metals' empty p shells aren't projected on, so their neighbours' counts and shares take in part of that weight.", "These states are calculated without spin–orbit coupling, which would split W 5d."], "values": {"filled_shells": {"Nb 4d": {"electrons_per_atom": 4.3, "centre_eV": -2.17, "lower_mark_eV": -4.1, "upper_mark_eV": -0.7}, "V 3d": {"electrons_per_atom": 3.8, "centre_eV": -1.52, "lower_mark_eV": -3.3, "upper_mark_eV": -0.4}, "W 5d": {"electrons_per_atom": 4.9, "centre_eV": -3.0, "lower_mark_eV": -5.0, "upper_mark_eV": -1.0}, "Mo 4d": {"electrons_per_atom": 5.2, "centre_eV": -2.65, "lower_mark_eV": -4.5, "upper_mark_eV": -0.9}}, "states_at_the_fermi_level_per_eV_per_atom": 0.42, "mean_states_per_eV_per_atom_in_ranges_from_the_fermi_level": {"−1.5 to 0 eV": 0.98, "−0.3 to 0 eV": 0.51, "0 to 0.3 eV": 0.45, "0 to 1.5 eV": 0.7}, "shares_at_the_fermi_level_percent": {"Mo 4d": 39, "V 3d": 20, "W 5d": 16, "Nb 4d": 6, "the rest": 19}, "states_at_the_fermi_level_per_eV_per_atom_of_its_element": {"Nb 4d": 0.3, "V 3d": 0.51, "W 5d": 0.27, "Mo 4d": 0.33}}, "structure": {"cell": {"a": 4.462, "b": 9.414, "c": 8.848}, "sites": [["Nb", "2a", 0, 0, 0], ["V", "4i", 0, 0.3314, 0], ["W", "2d", 0, 0, 0.5], ["W", "4j", 0, 0.3334, 0.5], ["Mo", "4l", 0, 0.5, 0.2476], ["Mo", "8n", 0, 0.1682, 0.248]], "relaxed_in": "r²SCAN", "starting_structure": "a calculated one from the Alexandria database"}, "ground_state": {"method": "r²SCAN", "program": "our DFT code", "energy_above_hull_meV_per_atom": 51, "magnetic_order": "none"}, "notes_on_the_results": {"notes": ["Within 1.5 eV of the Fermi level the density of states, per eV and atom and averaged over about 0.1 eV, is highest (1.43) at the lower end of that range. Within 1.5 eV of the Fermi level it is lowest (0.42) at the Fermi level."]}, "run_times": {"this_property": ["Our DFT code, r²SCAN single point with density of states (12 atoms, 324 k-points, 2,048-point k-mesh for the density of states): 46 s on 16 vCPUs (AMD EPYC)."]}}